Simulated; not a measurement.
{"formula": "Ba4PbTeBr2", "space_group": "P2/m", "property": "plasma frequency and Fermi velocity", "method": {"name": "r²SCAN+rVV10", "program": "The DFT code and BoltzTraP2 26.3.1", "known_error": "In our tests on 28 metals, its plasma frequencies missed the measured ones by 13% in the median and were mostly too high, most of all in the magnets Fe and FeSn, at 1.7 and 2.6 times the measured."}, "notes": ["BoltzTraP2 interpolated the bands from 1246 irreducible k-points. The sums over the Fermi surface are at 300 K, without spin–orbit coupling. The plasma frequency is Drude's, unscreened. All electrons are taken to have one mean free path λ, which isn't calculated. Correlations that make electrons heavier are left out."], "caution": "Some of these results are doubtful; see the notes after them.", "values": {"plasma_frequency_eV": 0.83, "rms_fermi_velocity_1e5_m_per_s": 2.33, "resistivity_times_mean_free_path_1e-16_ohm_m2": 183, "lowest_plasma_frequency_eV": 0.69, "highest_plasma_frequency_eV": 1.01, "resistivity_times_mean_free_path_along_best_axis_1e-16_ohm_m2": 116, "resistivity_times_mean_free_path_along_worst_axis_1e-16_ohm_m2": 269}, "structure": {"cell": {"a": 8.172, "b": 4.995, "c": 8.688, "beta": 110.67}, "sites": [["Ba", "2m", 0.2423, 0, 0.7566], ["Ba", "2n", 0.243, 0.5, 0.2417], ["Pb", "1a", 0, 0, 0], ["Te", "1f", 0, 0.5, 0.5], ["Br", "1e", 0.5, 0.5, 0], ["Br", "1g", 0.5, 0, 0.5]], "relaxed_in": "r²SCAN+rVV10", "starting_structure": "a calculated one from the Alexandria database"}, "ground_state": {"method": "r²SCAN+rVV10", "program": "dft", "energy_above_hull_meV_per_atom": 53, "magnetic_order": "none"}, "notes_on_the_results": {"notes": ["The plasma frequency is 1.01 eV along b, 0.77 at 3° from [10−1] and 0.69 along [101], with a root mean square of 0.83. On their own k-mesh, these sums have 0.20 states per eV and atom at the Fermi level.", "The resistivity times λ is 116 × 10⁻¹⁶ Ω m² along b, 247 at 7° from [101] and 269 at 3° from [10−1], with a harmonic mean of 183.", "In this method it has few carriers, whose number rests on a slight overlap of the bands, so these figures are only rough.", "The remaining notes are on the crystal's structure and ground state.", "Spin–orbit coupling takes the ground state's density of states at the Fermi level from 0.22 to 0.28 per eV per atom."]}, "run_times": {"this_property": ["r²SCAN+rVV10 single point with band energies, 7 runs (8 atoms, 140 k-points): from 11 s (bands at 320 k-points) to 47 s (bands at 1,246 k-points) on 16 vCPUs, summing to 2.6 min.", "BoltzTraP2, band interpolation and Boltzmann transport, 4 runs (8 atoms, 4 bands): from 2 s (72 irreducible k-points) to 7 s (1,246 irreducible k-points) on 4 vCPUs (Intel Xeon), summing to 14 s.", "Together these used 43 vCPU-minutes."]}}